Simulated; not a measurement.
{"formula": "Ge7Si9", "space_group": "Pm", "property": "point defect", "of": {"defect": "Al on Ge's site", "site": ["Ge", "1a", 0.6266, 0, 0.6267]}, "method": {"name": "DD-RSH-CAM supercell at one k-point, with the atoms held where r²SCAN left them after a search in PBEsol, and corrected for its size", "program": "VASP 6.6.1, with our DFT code for the band gap and the permittivities, and pydefect 0.10.1 for the correction", "known_error": "Four deep acceptors' levels were 0.4 to 1.2 eV deeper than measured."}, "notes": ["Only the nearest neighbours are listed, so longer bonds may be left out.", "A shallow level's depth isn't the hybrid's own, since the model takes its mass and permittivity from the study in r²SCAN."], "caution": "Some of these results are doubtful; see the notes after them.", "values": {"host_band_gap_eV": 0.92, "stable_charges": [0, -1], "transition_levels": [{"charges": "0/-1", "above_valence_band_eV": 0.02, "below_conduction_band_eV": 0.9, "kind": "shallow acceptor"}]}, "structure": {"cell": {"a": 11.069, "b": 3.915, "c": 15.656, "beta": 90}, "sites": [["Ge", "1a", 0, 0, 0], ["Ge", "1a", 0.0033, 0, 0.4967], ["Ge", "1a", 0.0076, 0, 0.2487], ["Ge", "1a", 0.1261, 0, 0.6267], ["Ge", "1a", 0.1308, 0, 0.8733], ["Ge", "1a", 0.4998, 0, 0.4986], ["Ge", "1a", 0.6266, 0, 0.6267], ["Ge", "1a", 0.6306, 0, 0.3724], ["Ge", "1b", 0.253, 0.5, 0.1226], ["Ge", "1b", 0.2568, 0.5, 0.6262], ["Ge", "1b", 0.3813, 0.5, 0.2502], ["Ge", "1b", 0.3837, 0.5, 0.9964], ["Ge", "1b", 0.7574, 0.5, 0.625], ["Ge", "1b", 0.8768, 0.5, 0.2483], ["Si", "1a", 0.1286, 0, 0.1228], ["Si", "1a", 0.1329, 0, 0.3737], ["Si", "1a", 0.5038, 0, 0.7532], ["Si", "1a", 0.5066, 0, 0.2467], ["Si", "1a", 0.5094, 0, 0.9981], ["Si", "1a", 0.6292, 0, 0.123], ["Si", "1a", 0.6314, 0, 0.8745], ["Si", "1a", 1.0005, 0, 0.7511], ["Si", "1b", 0.2536, 0.5, 0.3751], ["Si", "1b", 0.2565, 0.5, 0.8725], ["Si", "1b", 0.3753, 0.5, 0.4983], ["Si", "1b", 0.3824, 0.5, 0.7516], ["Si", "1b", 0.751, 0.5, 0.1225], ["Si", "1b", 0.7534, 0.5, 0.874], ["Si", "1b", 0.7551, 0.5, 0.3749], ["Si", "1b", 0.8739, 0.5, 0.9989], ["Si", "1b", 0.8781, 0.5, 0.4972], ["Si", "1b", 0.8799, 0.5, 0.7521]], "relaxed_in": "r²SCAN", "starting_structure": "a calculated one from the Open Quantum Materials Database"}, "ground_state": {"method": "r²SCAN", "program": "our DFT code", "energy_above_hull_meV_per_atom": 9, "magnetic_order": "none"}, "notes_on_the_results": {"notes": ["Those differ slightly, which adds to the error of any difference between the runs, and can by itself fail a check.", "Charges from +1 to −1 were calculated, in a supercell of 96 atoms whose images lie 11.1 Å apart. There, at one mean-value k-point, away from Γ, VASP relaxed ten defect structures with PBEsol, and then, with r²SCAN, the best at each charge that the defect held. A relaxation stops, often at its first step in the second functional, once it is predicted to gain under 4 meV more in the first or 8 meV in the second, and that gain is counted. One that runs out of steps may have up to 50 meV left. The size correction (after Kumagai and Oba) uses a static permittivity of 13.1. Of three sites it is on the one that is lowest at a charge of −1, by 0.09 and 0.12 eV in PBEsol. Its other charges were started only there, and on another site its levels may differ. Of the 14 sites that Ge has, only three were calculated.", "VASP then ran DD-RSH-CAM on two of the defect's structures and on the perfect cell, with the atoms held. Those are the states that were stable in r²SCAN or might become so, and the hybrid hasn't tested any other charge. The valence-band top is the perfect cell's highest level, moved by r²SCAN's step from its k-point to the true top, and the gap of 0.9 eV is DD-RSH-CAM's by our DFT code. DD-RSH-CAM's share of exact exchange falls from 100% at short range to 8% at long range, which is the inverse of the crystal's electronic permittivity, and is half way between at 0.4 Å.", "As the Fermi level rises through the gap, the defect's charge goes from 0 to −1. (0/−1) is shallow: no deeper state of its hole was found, and a hydrogen-like model with a calculated band mass of 0.25 free-electron masses binds it by roughly 0.02 eV. No positive state was found to be stable in the gap.", "Counting from the valence-band top, the study from r²SCAN's energies, in HSE06's gap of 1.0 eV, has (0/−1) shallow, about 0.02 eV from the valence-band top by a hydrogen-like model.", "At a charge of −1, it has 1 Si at 2.42 Å and 3 Ge at 2.43 Å, where Ge had 1 Si at 2.40 Å and 3 Ge at 2.44 Å.", "In DD-RSH-CAM some of the charge is in a band at a charge of 0, so that state is left out.", "These further numbers aren't settled. A state at a charge of 0 isn't counted, since some of the charge is in a band. If it is counted, then by DD-RSH-CAM's own states, at 0 and −1, (0/−1) lies 0.15 eV above the valence-band top. The energy of so spread a hole depends on the cell. At its one k-point, the perfect crystal's highest filled level lies 0.15 eV below the valence-band top, and the hole gains up to 0.11 eV by exchange with itself.", "The remaining notes are on the crystal's structure and ground state.", "At its size, the gap in r²SCAN is typically 20 to 40% too narrow, by our tests, and can be under half the real one."]}, "run_times": {"this_property": ["Our DFT code, r²SCAN DFPT permittivity and Born charges with their ground state (32 atoms, 36 k-points, 144-point k-mesh for the field's response in a reduced basis): 18 min on 16 vCPUs (AMD EPYC).", "Our DFT code, r²SCAN DFPT permittivity and Born charges with their ground state (32 atoms, 162 k-points, 384-point k-mesh for the density and further k-points of its own for the field's response): 10 min on 32 vCPUs (Intel Xeon).", "Our DFT code, RPA@r²SCAN dielectric matrix at one q-point with its ground state (32 atoms, 2 k-points, 2,830 empty bands, 100 eV screening cutoff): 9.2 min on 16 vCPUs (Intel Xeon).", "Our DFT code, DD-RSH-CAM single point (32 atoms, 18 k-points): 4.2 min on 32 vCPUs (Intel Xeon).", "Our DFT code, DD-RSH-CAM's screened stand-in single point with band energies (32 atoms, 18 k-points, bands at 5 k-points): 6.3 min on 32 vCPUs (Intel Xeon).", "Our DFT code, r²SCAN single point (32 atoms, 12 k-points): 28 s on 4 vCPUs (Intel Xeon).", "Our DFT code, HSE06 single point with band energies (32 atoms, 18 k-points, bands at 5 k-points): 6.2 min on 32 vCPUs (Intel Xeon).", "Our DFT code, r²SCAN single point with band energies (32 atoms, 36 k-points, bands at 4 k-points): 14 s on 16 vCPUs (Intel Xeon).", "Our DFT code, r²SCAN DFPT Γ-point phonons, permittivity and Born charges with their ground state (32 atoms, 36 k-points, 144-point k-mesh for the field's response in a reduced basis): 2.4 h on 16 vCPUs (Intel Xeon).", "pydefect, finite-size charge corrections, 10 runs: 2 s each on 4 vCPUs (AMD EPYC), summing to 20 s.", "Its runs, timed or not, include those on the perfect crystal, and the semilocal search for the defect's structures."]}}